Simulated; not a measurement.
{"formula": "Li6TeS2", "space_group": "I4/mmm", "property": "refractive index and optical absorption", "method": {"name": "r²SCAN by independent particles, moved to HSE06's gap, without excitons, local fields, phonons or spin–orbit coupling", "program": "dft", "known_error": "In our tests on 54 crystals with direct gaps over 1.2 eV, it missed the refractive index measured below the gap by 3% on average, while Abbe numbers were about a quarter too high, and absorption near the edge was often only half the measured."}, "notes": ["If p, d or f levels of Te form a band edge, spin–orbit coupling mixes them, which can brighten a weak or forbidden transition, though not one that parity forbids, and can shrink the spread between polarisations.", "The onsets share the error of HSE06's gap. In our tests on 150 semiconductors to which it gave 1 to 4 eV, HSE06 missed the measured gap by 0.3 eV on average, and was up to about 1 eV too narrow in ionic ones.", "Coordinates of k are in the reciprocal axes of the conventional cell.", "The remaining notes are on the crystal's structure and ground state.", "The gap in r²SCAN is typically 20 to 30% too narrow, by our tests."], "caution": "Some of these results are doubtful; see the notes after them.", "structure": {"cell": {"a": 4.199, "c": 18.11}, "sites": [["Li", "4d", 0, 0.5, 0.25], ["Li", "8g", 0, 0.5, 0.095], ["Te", "2a", 0, 0, 0], ["S", "4e", 0, 0, 0.3271]], "relaxed_in": "r²SCAN", "starting_structure": "a calculated one from the Alexandria database"}, "values": {"refractive_index_at_long_wavelengths": 2.04, "electronic_permittivity": 4.16, "refractive_index_at_589_nm": 2.11, "refractive_index_at_589_nm_by_polarisation": {"across c": 2.1, "along c": 2.13}, "birefringence_at_long_wavelengths": 0.023, "birefringence_at_589_nm": 0.028, "abbe_number": 21, "onset_of_direct_absorption_at_1_per_μm_eV": 4.29, "onset_above_band_gap_eV": 1.15, "onset_of_direct_absorption_at_10_per_μm_eV": 5.14, "direct_absorption_at_589_nm_per_μm": 0, "efficiency_of_an_ideal_solar_cell_0.5_μm_thick_by_direct_absorption_percent": 0.4}, "ground_state": {"method": "r²SCAN", "program": "dft", "energy_above_hull_meV_per_atom": 38, "magnetic_order": "none"}, "notes_on_the_results": {"notes": ["Every transition is moved up by 0.35 eV, which makes the least direct gap 3.47 eV, as in HSE06. The band gap in HSE06 is 3.14 eV, and without phonons nothing is absorbed between the two.", "The transition across r²SCAN's least direct gap, at the zone-boundary point k = (0, 0, 1), is weak: its Kane energy 2|p|²/m is 0.60 eV, as a mean over polarisations (0.90 across c and 0.00 along c). That is summed over the 2 transitions within about 0.03 eV of the lowest. The first transition at that point whose mean Kane energy is 1 eV or more lies 2.02 eV higher.", "Direct absorption that is under 1 per μm, but can still matter in a thick piece, begins at the least direct gap of 3.47 eV.", "Some polarisation reaches 1 per μm at 4.26 eV, and at 4.45 eV all of them do, a spread of 0.19 eV. By axis, it is first reached at 4.45 eV across c and 4.26 eV along c.", "Up to 10 eV, the mean ε₂, smoothed by 0.1 eV, has a peak of 11 at 6.6 eV.", "Sunlight (AM1.5G) offers 1.2 mA/cm² above the band gap of 3.14 eV, of which a film 500 nm thick on a mirror, with no reflection at its front, absorbs 0.2 by direct transitions. With only the radiative loss of a perfect absorber with that gap, a film's efficiency would be 0.4%. With so indirect a gap a real film also absorbs with a phonon's help, as silicon does, and could be far more efficient.", "Spin–orbit coupling, which is left out, narrows the least direct gap by 0.25 eV, and may move the onsets by as much."]}, "run_times": {"this_property": ["HSE06 single point with band energies (9 atoms, 64 k-points, bands at 2 k-points): 12 s on 16 vCPUs (Intel Xeon).", "r²SCAN single point with independent-particle optics (9 atoms, 100 k-points, 50-point k-mesh for the optics, 56 bands, k·p interpolation between the k-points): 14 s on 4 vCPUs (AMD EPYC).", "r²SCAN single point with independent-particle optics (9 atoms, 100 k-points, 1 k-point for the optics, 17 empty bands): 4 s on 4 vCPUs (AMD EPYC).", "Together these used 4.4 vCPU-minutes."]}}